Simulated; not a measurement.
{"material": "amorphous Ti₀.₆Hf₀.₄O₁.₄₅N₀.₃₆ on 4H-SiC", "family": "amorphous insulators on GaN and silicon carbide", "design": {"channel": "4H-SiC", "host": "Ti", "guest": "Hf", "share": 0.4, "nitrogen": 0.2}, "what": "one cell of amorphous Ti₀.₆Hf₀.₄O₁.₄₅N₀.₃₆", "formula": "Hf15Ti22N14O53", "method": "Quenched from the melt with the learned potential PET-MAD, which also gave the vibrations, and relaxed with its cell in r²SCAN (our DFT code). The gap with vibrations is from one snapshot, so its difference from the gap at rest is noisy. A gap is at Γ. It passes over one filled level for every 20 anions, and up to as many empty ones that are spread over fewer than ten atoms. The optical permittivity is from r²SCAN in VASP.", "check_against_measurements": {"summary": "Barriers for holes were compared with 18 photoemission values from three groups, mostly of simple oxides on GaN. A change of insulator within one group's values was 0.63 eV off, against 1.03 eV for predicting no change, but among the metal oxides alone it was hardly better than predicting no change. Barriers for electrons failed the same check (1.6 eV off, no better than no change), and oxynitrides, the interface's own dipole and the other properties are unchecked.", "properties": {"barrier for holes": {"bar": "missed, with an error in a change of 0.63 eV, where 0.5 was allowed and predicting no change gives 1.03", "least_change_taken_as_resolved": "0.65 eV"}}, "failed": {"barrier for electrons": "an error in a change of 1.63 eV, against a bar of 0.50 and 1.60 for predicting no change"}}, "known_limit": "Against 12 measured cases on GaN and SiC, ten of this method's conduction edges were within about 0.8 eV, as often high as low. MgO's was about 3 eV too low, and that of an oxide of Al and Ti 1.5 eV too high. So a change in the barrier for electrons between insulators was no better than predicting none.", "caveats": ["By our own rule, a cell is partly crystallised if its cations' strongest Bragg peak is over half a perfect crystal's. Glassy ones have 0.15 to 0.4 of it, and some lie between.", "The hybrid's gaps of these glasses can miss those of real films by about 2 eV either way. Silica's is 9.9 eV against a measured 8.9 (Afanas'ev and Stesmans, 2000), and MgO's barriers on GaN are 2.3 eV for holes and 0.1 for electrons, against a measured 1.2 and 2.8 (Supardan and colleagues, 2019)."], "quench_ps": 13.8, "partly_crystallised": false, "density_g_cm3": 6.397, "optical_permittivity_zz": 5.856, "gap_ev": {"r2scan": 2.522, "hse06": 3.473, "dielectric_dependent_pbe0": 3.574, "dielectric_dependent_pbe0_with_vibrations": 3.575}, "cations": {"Hf": {"anions_around": 6.6, "median_bond_angstrom": 2.141}, "Ti": {"anions_around": 5.5, "median_bond_angstrom": 1.955}}, "largest_force_left_ev_angstrom": 0.187, "structure_from_learned_potential": {"lattice_angstrom": [[10.756, 0.0, 0.0], [0.0, 10.756, 0.0], [0.0, 0.0, 10.756]], "sites_fractional": [["O", 0.9969, 0.9102, 0.8174], ["Hf", 0.714, 0.3537, 0.4759], ["Ti", 0.6065, 0.6383, 0.3346], ["Hf", 0.8034, 0.1239, 0.145], ["O", 0.9802, 0.5206, 0.3964], ["O", 0.9701, 0.0284, 0.5575], ["O", 0.3785, 0.2498, 0.9513], ["Hf", 0.9622, 0.343, 0.6832], ["Hf", 0.4972, 0.8245, 0.1295], ["Ti", 0.8376, 0.7919, 0.2399], ["O", 0.2995, 0.3976, 0.2344], ["N", 0.7693, 0.9021, 0.7041], ["Hf", 0.0813, 0.0516, 0.7216], ["Ti", 0.571, 0.0502, 0.3684], ["O", 0.5921, 0.8496, 0.9686], ["O", 0.3731, 0.7102, 0.5583], ["O", 0.3013, 0.4955, 0.9626], ["O", 0.8844, 0.7177, 0.5765], ["Ti", 0.7055, 0.4712, 0.755], ["O", 0.1834, 0.1535, 0.8516], ["Ti", 0.4468, 0.5306, 0.8517], ["Hf", 0.3141, 0.0598, 0.9626], ["O", 0.4967, 0.8756, 0.7091], ["O", 0.3136, 0.6627, 0.7934], ["N", 0.6727, 0.1516, 0.7462], ["Ti", 0.715, 0.6574, 0.0002], ["O", 0.7993, 0.0425, 0.9532], ["Ti", 0.2998, 0.0509, 0.5284], ["O", 0.1045, 0.45, 0.5863], ["Ti", 0.2824, 0.033, 0.2606], ["N", 0.3435, 0.4016, 0.7454], ["O", 0.2933, 0.9041, 0.8708], ["Ti", 0.3386, 0.8282, 0.7233], ["N", 0.229, 0.9469, 0.6383], ["O", 0.1412, 0.3305, 0.037], ["N", 0.8374, 0.3811, 0.8447], ["O", 0.7836, 0.6365, 0.3281], ["Hf", 0.1517, 0.7598, 0.1218], ["O", 0.8201, 0.4549, 0.6147], ["O", 0.7583, 0.6284, 0.8182], ["N", 0.1681, 0.6652, 0.4505], ["Ti", 0.1632, 0.5879, 0.838], ["Ti", 0.7956, 0.0767, 0.6256], ["O", 0.2314, 0.8617, 0.2686], ["O", 0.7888, 0.3708, 0.3014], ["O", 0.3729, 0.1913, 0.6164], ["Hf", 0.8913, 0.7581, 0.7615], ["O", 0.0563, 0.6583, 0.7212], ["O", 0.9509, 0.1378, 0.2765], ["Hf", 0.4515, 0.3355, 0.3346], ["O", 0.6044, 0.703, 0.494], ["N", 0.5753, 0.3962, 0.8708], ["Ti", 0.9598, 0.3992, 0.9933], ["N", 0.6852, 0.0212, 0.5017], ["O", 0.8488, 0.941, 0.1472], ["O", 0.8521, 0.8676, 0.382], ["O", 0.386, 0.9379, 0.4337], ["N", 0.336, 0.4246, 0.4744], ["O", 0.0114, 0.4357, 0.1724], ["Hf", 0.7375, 0.833, 0.5218], ["N", 0.9305, 0.2427, 0.0504], ["O", 0.5803, 0.2366, 0.4383], ["O", 0.5447, 0.5945, 0.7287], ["O", 0.0962, 0.6548, 0.9673], ["O", 0.3385, 0.7328, 0.0686], ["Ti", 0.6376, 0.4003, 0.0404], ["Ti", 0.2386, 0.3258, 0.9037], ["Ti", 0.0683, 0.2523, 0.1813], ["Ti", 0.8743, 0.5036, 0.2557], ["N", 0.5769, 0.4831, 0.4032], ["O", 0.9785, 0.7174, 0.1956], ["Hf", 0.4936, 0.2469, 0.7661], ["Ti", 0.2589, 0.3416, 0.606], ["O", 0.3933, 0.986, 0.1204], ["Hf", 0.369, 0.5499, 0.1363], ["O", 0.5758, 0.9006, 0.2862], ["Hf", 0.6179, 0.9582, 0.8214], ["O", 0.8547, 0.7727, 0.9623], ["O", 0.1194, 0.215, 0.6047], ["O", 0.0795, 0.4205, 0.8335], ["Hf", 0.4759, 0.5492, 0.5588], ["O", 0.6727, 0.7273, 0.1585], ["O", 0.6574, 0.1256, 0.2471], ["Ti", 0.0156, 0.1517, 0.4394], ["N", 0.9249, 0.1652, 0.759], ["O", 0.201, 0.6, 0.2125], ["O", 0.0982, 0.2963, 0.3537], ["O", 0.5203, 0.4139, 0.1675], ["O", 0.0856, 0.9226, 0.0486], ["O", 0.5403, 0.5915, 0.0018], ["Ti", 0.3179, 0.7604, 0.4006], ["O", 0.6888, 0.2419, 0.0326], ["O", 0.1746, 0.0701, 0.405], ["O", 0.402, 0.1461, 0.3249], ["Ti", 0.7958, 0.2032, 0.8672], ["Ti", 0.035, 0.617, 0.5376], ["Hf", 0.1683, 0.4793, 0.3543], ["N", 0.788, 0.5118, 0.0654], ["N", 0.4369, 0.6777, 0.2852], ["O", 0.4726, 0.076, 0.8571], ["O", 0.8708, 0.2397, 0.5231], ["O", 0.592, 0.3854, 0.633], ["O", 0.198, 0.1282, 0.1485], ["Ti", 0.9308, 0.9222, 0.9867]]}, "structure_after_r2scan": {"lattice_angstrom": [[10.284, -0.077, -0.28], [-0.077, 11.014, -0.085], [-0.28, -0.085, 10.95]], "sites_fractional": [["O", 0.9947, 0.8899, 0.8299], ["Hf", 0.7513, 0.377, 0.4702], ["Ti", 0.604, 0.648, 0.3413], ["Hf", 0.7757, 0.1276, 0.1552], ["O", 0.9262, 0.4866, 0.4113], ["O", 0.9792, 0.0249, 0.5648], ["O", 0.3807, 0.2337, 0.0072], ["Hf", 0.984, 0.3294, 0.6938], ["Hf", 0.5248, 0.8736, 0.1521], ["Ti", 0.826, 0.7977, 0.2326], ["O", 0.2865, 0.4261, 0.2351], ["N", 0.769, 0.9083, 0.6817], ["Hf", 0.1076, 0.0194, 0.7516], ["Ti", 0.5636, 0.0933, 0.3868], ["O", 0.5407, 0.9473, 0.9922], ["O", 0.3492, 0.7379, 0.5478], ["O", 0.3158, 0.4864, 0.9636], ["O", 0.8729, 0.7141, 0.5711], ["Ti", 0.7222, 0.4533, 0.7555], ["O", 0.2082, 0.1442, 0.8613], ["Ti", 0.4466, 0.5049, 0.8327], ["Hf", 0.3604, 0.0497, 0.9556], ["O", 0.5032, 0.8471, 0.7473], ["O", 0.3162, 0.6453, 0.7782], ["N", 0.697, 0.1342, 0.755], ["Ti", 0.7129, 0.6473, 0.9836], ["O", 0.7943, 0.0415, 0.9645], ["Ti", 0.2939, 0.066, 0.5334], ["O", 0.1112, 0.4376, 0.5991], ["Ti", 0.2833, 0.0575, 0.2696], ["N", 0.3447, 0.3653, 0.7589], ["O", 0.2671, 0.9077, 0.8586], ["Ti", 0.3375, 0.8182, 0.7223], ["N", 0.2445, 0.9491, 0.633], ["O", 0.1316, 0.3251, 0.0455], ["N", 0.8504, 0.3581, 0.8428], ["O", 0.7781, 0.6306, 0.277], ["Hf", 0.1712, 0.793, 0.1143], ["O", 0.8549, 0.4636, 0.6289], ["O", 0.7783, 0.6088, 0.8202], ["N", 0.1269, 0.6404, 0.4545], ["Ti", 0.1627, 0.5828, 0.8422], ["Ti", 0.8066, 0.0712, 0.6309], ["O", 0.2197, 0.8657, 0.287], ["O", 0.7717, 0.3463, 0.2758], ["O", 0.4019, 0.2032, 0.5847], ["Hf", 0.8756, 0.7598, 0.7533], ["O", 0.0418, 0.6477, 0.7298], ["O", 0.926, 0.1434, 0.2892], ["Hf", 0.4524, 0.3689, 0.3352], ["O", 0.6117, 0.7155, 0.5025], ["N", 0.583, 0.3827, 0.8647], ["Ti", 0.9585, 0.3919, 0.9965], ["N", 0.6995, 0.0359, 0.4846], ["O", 0.8283, 0.9492, 0.1544], ["O", 0.8955, 0.8459, 0.3736], ["O", 0.4104, 0.9985, 0.4218], ["N", 0.3371, 0.4402, 0.4765], ["O", 0.0141, 0.4437, 0.1873], ["Hf", 0.7488, 0.8489, 0.491], ["N", 0.9092, 0.2437, 0.0584], ["O", 0.6031, 0.2565, 0.4064], ["O", 0.5473, 0.5565, 0.7053], ["O", 0.1326, 0.6629, 0.9759], ["O", 0.3689, 0.7505, 0.0961], ["Ti", 0.6221, 0.3945, 0.0399], ["Ti", 0.2534, 0.3087, 0.9283], ["Ti", 0.0543, 0.2513, 0.1927], ["Ti", 0.8485, 0.4826, 0.2345], ["N", 0.5986, 0.496, 0.4251], ["O", 0.9487, 0.7603, 0.1101], ["Hf", 0.5237, 0.2408, 0.7361], ["Ti", 0.2686, 0.3401, 0.6004], ["O", 0.3562, 0.9826, 0.1334], ["Hf", 0.3579, 0.5673, 0.1369], ["O", 0.6492, 0.8303, 0.3121], ["Hf", 0.6405, 0.9622, 0.8304], ["O", 0.7727, 0.8108, 0.911], ["O", 0.1471, 0.2011, 0.5998], ["O", 0.0888, 0.4202, 0.8457], ["Hf", 0.465, 0.5894, 0.5417], ["O", 0.6602, 0.7486, 0.1067], ["O", 0.608, 0.0509, 0.2296], ["Ti", 0.0126, 0.1445, 0.4494], ["N", 0.9568, 0.1501, 0.768], ["O", 0.1897, 0.6364, 0.226], ["O", 0.0969, 0.2956, 0.3618], ["O", 0.5193, 0.4549, 0.1722], ["O", 0.0834, 0.9414, 0.0469], ["O", 0.5486, 0.5862, 0.9696], ["Ti", 0.2647, 0.7351, 0.3851], ["O", 0.6506, 0.2392, 0.0622], ["O", 0.1672, 0.0664, 0.4048], ["O", 0.3879, 0.1917, 0.3028], ["Ti", 0.8333, 0.1853, 0.8745], ["Ti", 0.9984, 0.5902, 0.5512], ["Hf", 0.1441, 0.4774, 0.35], ["N", 0.7865, 0.4952, 0.0556], ["N", 0.4231, 0.6575, 0.3241], ["O", 0.4748, 0.0834, 0.8182], ["O", 0.8848, 0.2424, 0.5365], ["O", 0.647, 0.3433, 0.6327], ["O", 0.1625, 0.1305, 0.1725], ["Ti", 0.9169, 0.9049, 0.0082]]}, "run_times": ["r²SCAN and HSE06 on the channel's crystal in our DFT code (8 atoms): 8 s on 16 vCPUs (Intel Xeon).", "melt, quench and vibrations of the glass with PET-MAD, 6 runs (104 atoms): 2,111 to 2,262 s each on 4 vCPUs (AMD EPYC).", "r²SCAN relaxation of the glass in our DFT code, 6 runs (104 atoms): 177 to 877 s each on 16 vCPUs (AMD EPYC, Intel Xeon).", "levels of the glass in our DFT code, once with HSE06 and twice with dielectric-dependent PBE0, 6 runs (104 atoms): 385 to 1,168 s each on 16 vCPUs (AMD EPYC, Intel Xeon).", "melt and quench of the insulator on the channel with PET-MAD, 10 runs (278 atoms): 1,359 to 2,768 s each on 16 vCPUs (AMD EPYC).", "r²SCAN relaxation of the stack in our DFT code, 10 runs (374 atoms): 246 to 923 s each on 16 vCPUs (AMD EPYC, Intel Xeon)."]}